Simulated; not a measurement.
{"formula": "KInS2", "space_group": "C2/c", "property": "an insulator's gap by GW with its levels iterated, and r²SCAN's screening held", "method": {"name": "evGW₀, starting from the crystal as relaxed in r²SCAN+rVV10", "program": "VASP 6.6.1; our DFT code", "as_run": ["evGW₀, by VASP on top of our DFT code's G₀W₀, on the structure that r²SCAN+rVV10 relaxed in our DFT code, without spin–orbit coupling or phonons. The levels in G are iterated, while the orbitals and the screening stay r²SCAN's."], "by_quantity": ["band gap, least direct gap: evGW₀"], "in_general": "The quasiparticle levels are put back into the Green's function until they reproduce themselves, while the orbitals and the screening stay r²SCAN's. That suits s and p semiconductors, and fails where r²SCAN's bands are poor. Spin–orbit coupling and phonons are left out. On nine simple solids it missed measured gaps, with phonons' effect removed, by 0.1 eV on average and 0.4 at worst. Our DFT code calculates the first step and VASP the further cycles. Our own scripts extrapolate the first step in plane waves and k-points, add the cycles' change, and interpolate onto denser bands."}, "notes": ["evGW₀, by VASP on top of our DFT code's G₀W₀, on the structure that r²SCAN+rVV10 relaxed in our DFT code, without spin–orbit coupling or phonons. The levels in G are iterated, while the orbitals and the screening stay r²SCAN's."], "caution": "Some of these results are doubtful; see the notes after them.", "values": {"band_gap_by_evGW₀_in_eV": 4.13, "least_direct_gap_by_evGW₀_in_eV": 4.13}, "structure": {"cell": {"a": 10.991, "b": 10.99, "c": 14.999, "beta": 101.72}, "sites": [["K", "8f", 0.0412, 0.1966, 0.3819], ["K", "8f", 0.2089, 0.4506, 0.1195], ["In", "8f", 0.0992, 0.1827, 0.6549], ["In", "8f", 0.1497, 0.4309, 0.8479], ["S", "4e", 0, 0.4336, 0.25], ["S", "4e", 0, 0.9536, 0.25], ["S", "8f", 0.0443, 0.3146, 0.9494], ["S", "8f", 0.2008, 0.0627, 0.5522], ["S", "8f", 0.2387, 0.1959, 0.2447]], "relaxed_in": "r²SCAN+rVV10", "starting_structure": "a measured one from the Crystallography Open Database"}, "notes_on_the_results": {"notes": ["Band gap by evGW₀: 4.13 eV, direct, at Γ. Other k-points, in another valley or along a flat band, lie so near an edge in energy that whether the gap is direct is too close to tell. Taken at face value, the valence band is 0.04 eV lower at a point near k = (0.25, 0.17, −0.5) than at Γ. Here k is in the reciprocal axes of the conventional cell.", "Between the two edge states r²SCAN gives a gap of 2.71 eV, one step of GW from it gives 3.91 and evGW₀ gives 4.13.", "One step keeps only the share Z of the correction, 0.77 at the top and 0.81 at the bottom, and iterating the levels restores part of the rest.", "Convergence: the first step is our DFT code's, extrapolated in its k-mesh and basis, with a remainder that is fitted to higher cutoffs in small cells. What the cycles add to it is VASP's, on 2 k-points with the screening cut off at 100 eV. The numerical error is about ±0.09 eV, its largest part from the first step's extrapolations.", "Spin–orbit coupling changes r²SCAN's gap by under 0.02 eV, which isn't included."], "on_the_method": {"caveats": ["The numerical error is about ±0.09 eV, its largest part from the first step's extrapolations."], "uncertainty_of_the_calculation": {"band gap": "0.09 eV"}}}, "run_times": {"this_calculation": ["Our DFT code, G₀W₀@r²SCAN quasiparticle energies with their ground state, 2 runs (32 atoms): 33 s (1 k-point, 2,335 bands, 105 eV screening cutoff) and 60 s (4 k-points, 2,150 bands, 100 eV screening cutoff) on 16 vCPUs.", "Our DFT code, G₀W₀@r²SCAN quasiparticle energies with their ground state, 3 runs (32 atoms): from 33 s (1 k-point, 4,437 bands, 165 eV screening cutoff) to 3.1 min (1 k-point, 8,612 bands, 260 eV screening cutoff) on 60 vCPUs (AMD EPYC), summing to 4.8 min.", "Our DFT code, G₀W₀@r²SCAN quasiparticle energies with their ground state (32 atoms, 1 k-point, 2,150 bands, 100 eV screening cutoff): 65 s on 4 vCPUs (Intel Xeon).", "Our DFT code, r²SCAN+rVV10 single point with band energies (32 atoms, 16 k-points, bands at 3 k-points): 7 s on 16 vCPUs (AMD EPYC).", "Our DFT code, r²SCAN single point (32 atoms, 16 k-points): 29 s on 4 vCPUs (Intel Xeon).", "Our DFT code, r²SCAN single point (32 atoms, 48 k-points): 11 s on 16 vCPUs (AMD EPYC).", "Our DFT code, r²SCAN single point with band energies, 2 runs (32 atoms, 16 k-points): 7 s (bands at 5 k-points) and 29 s (bands at 51 k-points) on 16 vCPUs.", "Our DFT code, r²SCAN+SOC single point with band energies (32 atoms, 16 k-points, with a search for the band edges over many further k-points): 32 s on 16 vCPUs (AMD EPYC)."]}}